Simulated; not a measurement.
{"formula": "Ag2GeSbTe4", "space_group": "P2/m", "property": "plasma frequency and Fermi velocity", "method": {"name": "r²SCAN+rVV10", "program": "The DFT code and BoltzTraP2 26.3.1", "known_error": "In our tests on 28 metals, its plasma frequencies missed the measured ones by 13% in the median and were mostly too high, most of all in the magnets Fe and FeSn, at 1.7 and 2.6 times the measured."}, "notes": ["BoltzTraP2 interpolated the bands from 732 irreducible k-points. The sums over the Fermi surface are at 300 K, without spin–orbit coupling. The plasma frequency is Drude's, unscreened. All electrons are taken to have one mean free path λ, which isn't calculated. Correlations that make electrons heavier are left out."], "structure": {"cell": {"a": 7.293, "b": 4.213, "c": 7.269, "beta": 109.53}, "sites": [["Ag", "1a", 0, 0, 0], ["Ag", "1e", 0.5, 0.5, 0], ["Ge", "1f", 0, 0.5, 0.5], ["Sb", "1g", 0.5, 0, 0.5], ["Te", "2m", 0.2444, 0, 0.7535], ["Te", "2n", 0.24, 0.5, 0.2422]], "relaxed_in": "r²SCAN+rVV10", "starting_structure": "a calculated one from the Alexandria database"}, "values": {"plasma_frequency_eV": 4.28, "rms_fermi_velocity_1e5_m_per_s": 8.43, "resistivity_times_mean_free_path_1e-16_ohm_m2": 23.2, "lowest_plasma_frequency_eV": 3.96, "highest_plasma_frequency_eV": 4.49, "resistivity_times_mean_free_path_along_best_axis_1e-16_ohm_m2": 21.5, "resistivity_times_mean_free_path_along_worst_axis_1e-16_ohm_m2": 26.3}, "ground_state": {"method": "r²SCAN+rVV10", "program": "dft", "energy_above_hull_meV_per_atom": 18, "magnetic_order": "none"}, "notes_on_the_results": {"notes": ["The plasma frequency is 4.49 eV at 3° from a, 4.38 along b and 3.96 at 3° from the normal to the ab plane, with a root mean square of 4.28. On their own k-mesh, these sums have 0.26 states per eV and atom at the Fermi level.", "The resistivity times λ is 21.5 × 10⁻¹⁶ Ω m² at 2° from a, 22.3 along b and 26.3 at 2° from the normal to the ab plane, with a harmonic mean of 23.2."]}, "run_times": {"this_property": ["r²SCAN+rVV10 single point with band energies, 5 runs (8 atoms, 240 k-points): from 10 s (bands at 320 k-points) to 39 s (bands at 732 k-points) on 16 vCPUs (AMD EPYC), summing to 92 s.", "BoltzTraP2, band interpolation and Boltzmann transport, 3 runs (8 atoms, 5 bands): from 5 s (275 irreducible k-points) to 7 s (732 irreducible k-points) on 4 vCPUs (AMD EPYC), summing to 18 s.", "Together these used 26 vCPU-minutes."]}}